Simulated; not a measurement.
{"formula": "La4SiTe3", "space_group": "P2/c", "property": "band gap", "method": {"name": "HSE06, without phonons or spin–orbit coupling, but for the values that name the coupling", "program": "dft", "known_error": "In our tests HSE06 closed several narrow gaps, of up to 0.3 eV, and an optical one of 0.75 eV. A zero can also be false where the real crystal has a lower symmetry."}, "notes": ["The calculation keeps the crystal's symmetry, so it could miss a gap that needs orbitals or charges to order, or atoms to pair."], "values": {"band_gap_eV": 0.0, "band_gap_with_spin_orbit_eV": 0.0}, "structure": {"cell": {"a": 7.911, "b": 9.084, "c": 7.812, "beta": 109.37}, "sites": [["La", "4g", 0.2275, 0.1134, 0.0007], ["La", "4g", 0.2371, 0.3579, 0.4846], ["Si", "2e", 0, 0.1255, 0.25], ["Te", "2e", 0, 0.623, 0.25], ["Te", "2f", 0.5, 0.3782, 0.25], ["Te", "2f", 0.5, 0.8747, 0.25]], "relaxed_in": "r²SCAN+rVV10", "starting_structure": "a guess, made by putting other elements into another crystal's structure, and relaxing or resizing it with learned potentials"}, "ground_state": {"method": "r²SCAN+rVV10", "program": "dft", "energy_above_hull_meV_per_atom": 1, "band_gap_eV": 0.0, "band_gap_with_spin_orbit_eV": 0.0, "magnetic_order": "none"}, "notes_on_the_results": {"notes": ["When HSE06 is made self-consistent with spin–orbit coupling, there is still no gap."]}, "run_times": {"this_property": ["HSE06 single point with band energies (16 atoms, 36 k-points, bands at 13 k-points): 36 s on 32 vCPUs (AMD EPYC).", "r²SCAN+SOC single point with band energies (16 atoms, 60 k-points, with a search for the band edges over many further k-points): 71 s on 16 vCPUs (AMD EPYC).", "HSE06+SOC single point with band energies (16 atoms, 36 k-points, bands at 3 k-points): 15 min on 8 vCPUs (AMD EPYC).", "r²SCAN single point (16 atoms, 16 k-points): 15 s on 4 vCPUs (AMD EPYC).", "r²SCAN single point (16 atoms, 180 k-points): 25 s on 16 vCPUs (AMD EPYC).", "r²SCAN single point with band energies (16 atoms, 90 k-points, bands at 162 k-points): 38 s on 16 vCPUs (AMD EPYC).", "Together these used 2.9 vCPU-hours."]}}